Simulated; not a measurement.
{"step": "NH2* → NH* + H*", "face": "Rh(100)", "about": "Part of a network of reactions for the thermal atomic layer deposition of Rh on itself. The slab was cut from the crystal at rev-vdW-DF2's lattice (a = 3.811 Å), and is 7.6 Å thick, with its lowest 60% of atoms held. In rev-vdW-DF2 its surface energy is 14% above that of the lowest face that was tried, (111). In rev-vdW-DF2's tests of this slab with Cl, CO and an adatom, a finer k-mesh than the energies' moved an energy of adsorption by up to 0.01 eV (0.6%), a wider cell (where the site was the same) by 0.007 eV (0.4%), and more held layers by 0.02 eV (1.1%), where the percentages are of those energies' mean size.", "method": "Plane-wave PAW DFT in our DFT code. rev-vdW-DF2 made the structures and vibrations, from starts that learned potentials proposed, and r²SCAN+rVV10, optB88-vdW and RPBE are single points on those structures. optB88-vdW is close kin to rev-vdW-DF2, so their agreement shows little, and RPBE has no dispersion, so it binds large fragments too weakly. A star marks what is adsorbed. Each fragment is alone in its cell on a clean face, where a film that grows is crowded and rough. Energies are electronic, with no zero-point energy unless they say so. The slab is Rh80, with its lowest 48 atoms held, in a cell of 1.16 nm² by 22.5 Å, with a dipole correction. Its k-mesh is 2×2 shifted for structures and 3×3 for energies, which are extrapolated from a Gaussian smearing of 0.2 eV. Each energy had a search for lower electronic states. rev-vdW-DF2's also tested for a magnet, and the other methods have spin only where it found one. Wavenumbers are with the slab held still, so by the reduced mass the stretch of a bond to one of its atoms is too low, by up to about half where that atom is much the lighter. Reactants and products are each at their lowest found, and apart, from runs that aren't among those timed here. Atoms count as bonded within 1.22 times the sum of their covalent radii plus 0.1 Å, and hollows of different stacking aren't told apart.", "search": "The learned potential PET-MAD began 18 scans and 40 guesses with the bonds half made, and refined the lowest, which it also tried at 24 other places. Another learned potential climbed from 32 copies of the lowest tops. DFT tried 4 of the lowest paths, and a lower one may exist. Moves between sites and conformers are taken to be faster than the step. One calculator jumped between all these structures, which is the likely cause of any warning on its trajectory's energy.", "known_errors": ["Against 15 barriers of small molecules on Ru, Rh, Ir and NiAl, derived from measurements (three are those of functionals that match molecular beams, one of them RPBE), the mean absolute error was 0.41 eV (46% of the mean size) in rev-vdW-DF2, 0.50 (55%) in r²SCAN+rVV10, 0.35 (39%) in optB88-vdW and 0.16 (18%) in RPBE. On average rev-vdW-DF2 put the 7 from the gas 0.56 eV (77%) too low, the 5 splittings on the surface 0.29 eV (31%) too low and the 3 recombinations 0.28 eV (22%) too high. In rev-vdW-DF2, 29 differences between them of over 0.2 eV (0.87 on average) were 58% off, and 86% had the right sign. So rev-vdW-DF2 missed our pass mark (0.2 eV and 25%, with differences under 50% off and 85% right in sign). RPBE met it. Trends between faces are barely tested. No measured case had a halogen, a precursor or a large ligand, or was on Mo or a silicide.", "A random 162 steps were searched again on PET-MAD alone, about three times as hard and from another seed. In rev-vdW-DF2 its top was over 0.1 eV lower (about 14% of a typical barrier) in 24, and that much higher in 11. Only 10 of the lower ones were converged saddles that lead to the products, and those were at most 0.5 eV lower.", "As a test of the program alone, VASP made r²SCAN+rVV10 single points on the same structures for 1099 steps of smaller fragments without spin. Its barriers differed from our DFT code's by a mean 0.004 eV (0.6% of their mean size), and by at most 0.03."], "outcome": "The top is a saddle that was converged on DFT's forces, with a negative curvature along its mode. DFT relaxations from its two sides gave the structures before and after it. Those could stop at 0.05 eV/Å, so either may be a shelf and no true minimum.", "top_above_the_reactants_eV": {"rev-vdW-DF2": 1.12, "r²SCAN+rVV10": 1.15, "optB88-vdW": 1.18, "RPBE": 1.22, "range": "0.10 eV, 9% of their mean size (0.06 eV without RPBE)"}, "reaction_energy_eV": {"rev-vdW-DF2": -0.17, "r²SCAN+rVV10": -0.25, "optB88-vdW": -0.1, "RPBE": -0.01, "range": "0.24 eV, 181% of their mean size (0.15 eV without RPBE)", "signs": "too near zero to tell"}, "rates": {"about": "By transition-state theory, at kT/h over the highest in free energy of the top and the two sides, with no tunnelling, diffusion or count of equivalent paths. Where two fragments meet, a constant is per site, and is to be multiplied by both coverages. The adsorbate's atoms vibrate harmonically on a rigid slab, with imaginary modes and those under 50 cm⁻¹ raised to that, which understates the entropy of what is loosely bound.", "°C": [200, 300, 400], "forward": {"rev-vdW-DF2_zero_point_change_to_the_top_eV": -0.23, "rev-vdW-DF2_prefactor_over_the_top_at_300_°C_per_s": "8.2e+12", "log10_rate_constant_per_s": {"rev-vdW-DF2": [3.4, 5.1, 6.4], "r²SCAN+rVV10": [3.1, 4.9, 6.1], "optB88-vdW": [2.8, 4.6, 5.9], "RPBE": [2.3, 4.2, 5.6], "range": [1.1, 0.9, 0.8], "range_without_RPBE": [0.6, 0.5, 0.5]}}, "backward": {"rev-vdW-DF2_zero_point_change_to_the_top_eV": -0.06, "rev-vdW-DF2_prefactor_over_the_top_at_300_°C_per_s": "8.1e+12", "log10_rate_constant_per_s": {"rev-vdW-DF2": [-0.2, 2.1, 3.8], "r²SCAN+rVV10": [-1.4, 1.1, 2.9], "optB88-vdW": [-0.1, 2.2, 3.9], "RPBE": [0.4, 2.6, 4.2], "range": [1.8, 1.5, 1.3], "range_without_RPBE": [1.3, 1.1, 1.0]}}}, "in_rev-vdW-DF2": {"apart": {"NH2*": "N to 2 Rh", "H*": "H to 2 Rh", "NH*": "N to 4 Rh"}, "along_the_path": {"before": {"eV_against_the_top_on_the_structures_mesh": -1.08, "parting_N1–H2_Å": 1.02, "bonded": "N to 2 Rh"}, "top": {"eV_against_the_top_on_the_structures_mesh": 0.0, "parting_N1–H2_Å": 1.56, "bonded": "N to 2 Rh; H to 2 Rh"}, "after": {"eV_against_the_top_on_the_structures_mesh": -1.3, "parting_N1–H2_Å": 4.08, "bonded": "N to 4 Rh; H to 2 Rh"}}, "at_the_top": {"bonds_to_the_slab_Å": {"N1–Rh(s)": [1.94, 1.94], "H2–Rh(s)": [1.84, 1.85]}, "own_bonds_Å": {"N1–H3": 1.03}, "bader_charge_e": -0.44, "bader_charges_e": {"N1": -0.86, "H2": 0.01, "H3": 0.4}, "work_function_eV": {"clean": 5.37, "with_it": 5.08}, "d_band_centre_of_the_bonded_atoms_when_clean_eV": -1.69, "largest_move_of_a_slab_atom_Å": 0.12, "wavenumbers_cm-1": "1015i 198 413 537 578 727 756 979 3336", "structure_Å": "N1 0.00 0.00 1.34; H2 0.00 -1.54 1.07; H3 0.00 0.01 2.37; Rh(s) 1.39 0.55 0.10; Rh(s) -1.39 0.55 0.10; Rh(s) 1.37 -2.20 0.03; Rh(s) -1.37 -2.20 0.03"}}, "run_times": ["a search for a fragment's poses with the learned potential PET-MAD (83 atoms): 139 s on 16 vCPUs (Intel Xeon).", "a search for a step's saddles with the learned potential PET-MAD (83 atoms): 863 s on 16 vCPUs (Intel Xeon).", "rev-vdW-DF2 search for a saddle and its ends in our DFT code, with the learned potential PET-MAD choosing the steps, 2 runs (83 atoms): 689 to 2,067 s each on 16 vCPUs (AMD EPYC, Intel Xeon).", "rev-vdW-DF2 relaxation of a slab in our DFT code (80 atoms): 67 s on 16 vCPUs (Intel Xeon).", "rev-vdW-DF2 single point on a slab in our DFT code, with a search for lower electronic states, 3 runs (80 to 83 atoms): 26 to 1,764 s each on 16 vCPUs (AMD EPYC, Intel Xeon).", "r²SCAN+rVV10 single point on a slab in our DFT code, with a search for lower electronic states, 2 runs (80 to 83 atoms): 145 to 309 s each on 16 vCPUs (AMD EPYC, Intel Xeon).", "optB88-vdW single point on a slab in our DFT code, with a search for lower electronic states, 2 runs (80 to 83 atoms): 61 to 98 s each on 16 vCPUs (AMD EPYC, Intel Xeon).", "RPBE single point on a slab in our DFT code, with a search for lower electronic states, 2 runs (80 to 83 atoms): 41 to 53 s each on 16 vCPUs (AMD EPYC, Intel Xeon).", "searches for saddles and their ends with a learned potential, and not DFT (83 atoms): 18 s on one shared H100.", "rev-vdW-DF2 force constants of an adsorbate by finite differences in our DFT code (83 atoms): 347 s on 16 vCPUs (AMD EPYC)."]}